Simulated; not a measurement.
{"conductor": "Ir (fcc)", "space_group": "Fm-3m (225)", "shape": "a free-standing (111) film", "atoms_in_the_bare_cut's_repeat": "Ir3", "cover_on_the_upper_face": "H", "nominal_thickness_nm_at_r²SCAN's_lattice": 0.67, "series": ["The (111) films of Ir (fcc), with H on the upper face", "Covers on the 0.67 nm (111) film of Ir (fcc)"], "about": "The ballistic conductance counts the channels that are open along the current, with the atoms at rest. It's the most that this perfect periodic structure could pass, with ideal contacts, and isn't a resistivity: a real line conducts far less once it's longer than a mean free path, and roughness can scatter its surface's states most.", "method": "Plane-wave PAW DFT in VASP, in r²SCAN, PBEsol, RPBE and PBEsol+SOC, at 450 eV, with the datasets H and Ir, about 13 Å of vacuum and no dipole correction. The structure is r²SCAN's, and in PBEsol and RPBE it's scaled evenly to that method's own bulk volume, without being relaxed again. PBEsol+SOC adds spin–orbit coupling to PBEsol's converged potential, without further self-consistency. The self-consistent run, which gives the work function, has a Gaussian smearing of 0.06 eV, and k-points that span 60 Å or more. In its fixed potential we took the bands and their slopes at 1346 k-points in r²SCAN, on a mesh that is 3 times as fine near the Fermi level. Our own script then continued each level linearly across its cell of that mesh, found the chemical potential at 300 K, and averaged the number of open channels over the electrons' energies. The bulk's values are calculated likewise, along the same direction. The nominal thickness is that of a layer that holds the conductor's atoms at the bulk's mean volume for an atom. The adsorption energy is over the bare film and half of a molecule of H2, at 0 K and with no zero-point energy, so a negative one binds. 1 fΩ m² is 10⁻¹⁵ Ω m², and one quantum is 77.5 µS.", "structure_found_by": "It's a flat cut through the crystal. It keeps r²SCAN's bulk lattice along its plane, in the shortest repeat. PBEsol relaxed all its atoms, both as cut and from a shaken start with no symmetry. The shaken one ended no lower, to within 4 meV, so r²SCAN then relaxed the other. Longer repeats and other packings weren't searched, so it needn't be the lowest form, and a real film might reconstruct or break up. One H atom in each 2 of those repeats was then set on the upper face at 6 places in turn, and the whole film was shaken and relaxed in PBEsol. Those ended up to 0.15 eV apart, and r²SCAN relaxed the lowest, in any symmetry that it nearly had and that cost it no energy. It did the same for the next that was over 0.02 eV higher, and this is the lower of the two. Other coverages, other orders and starts beneath the face weren't tried. The cover has one atom in every 2 repeats of the bare film, or 7.8 per nm². It's perfectly ordered, so it changes the bands but scatters nothing. Its atoms lie 2.7 Å apart, in rows that are 4.7 Å apart and run at 60° to [10-1] and 30° to [1-21]. r²SCAN's relaxation has 0.1 eV of smearing, and k-points that span 40 Å or more. With those it also tried a start with parallel moments and one with mixed signs. No moment of 0.1 μB stayed that lowers the cell by 3 meV, so the final runs start with no spin.", "tests": "Our sums gave free electrons' exact conductance within 1% in one, two and three dimensions, but they can miscount at a node or a small gap, usually upwards, unless the mesh there is very fine. Several metals' bulk conductances are within about 1% of those that a second code, our DFT code, gave by another method, and CoSi's and CuAl2's within 3%. A finer mesh moved most tested bulks' by at most about 1%. In seven films, of Cu, Ru, Mo, NiAl, MoP, CoSi and NbAs, a cutoff of 600 eV, 5 Å more vacuum, denser k-points or a finer mesh for the bands moved r²SCAN's conductance by at most 1.1%, its excess energy by 0.4% and its work function by 0.03 eV (0.7%). ", "lab_check": "The conductance hasn't been checked against measurements. The work functions missed our check, on 24 clean faces of ten elements, in films of 1.5 nm or more, against Derry, Kern and Worth's recommended values (as arXiv:1902.07811 quotes them). On average r²SCAN's were 0.28 eV (5.9%) off, PBEsol's 0.20 eV (4.2%) and RPBE's 0.41 eV (8.7%), mostly too low, where our mark was 5%. Their changes between faces were 38 to 43% off, against a mark of 35%, though about 89% had the right sign.", "results": {"r²SCAN": {"ballistic_conductance_along": {"[10-1]": {"in_quanta_of_2e2_over_h_per_nm_of_width": 13.1, "per_area_of_the_cross_section_per_fOhm_m2": 1.52, "the_bulk's_per_fOhm_m2": 2.01, "over_the_bulk's": 0.757, "over_the_bare_film's": 0.708, "quanta_with_the_chemical_potential_shifted_by_eV": {"-0.2": 14.2, "-0.1": 13.4, "+0.1": 13.1, "+0.2": 13.4}, "conductivity_over_the_bulk's_if_all_states_had_one_lifetime": 0.601}, "[1-21]": {"in_quanta_of_2e2_over_h_per_nm_of_width": 13.8, "per_area_of_the_cross_section_per_fOhm_m2": 1.6, "the_bulk's_per_fOhm_m2": 1.99, "over_the_bulk's": 0.805, "over_the_bare_film's": 0.768, "quanta_with_the_chemical_potential_shifted_by_eV": {"-0.2": 14.6, "-0.1": 13.9, "+0.1": 13.8, "+0.2": 13.8}, "conductivity_over_the_bulk's_if_all_states_had_one_lifetime": 0.658}}, "density_of_states_at_the_chemical_potential_per_eV_and_atom_of_the_conductor": 0.922, "the_bulk's_density_of_states": 0.876, "mean_of_the_two_faces'_work_functions_eV": 5.41, "adsorption_energy_eV_per_atom": -0.55}, "PBEsol": {"lengths_scaled_by": 0.9951, "ballistic_conductance_along": {"[10-1]": {"in_quanta_of_2e2_over_h_per_nm_of_width": 13.3, "per_area_of_the_cross_section_per_fOhm_m2": 1.55, "the_bulk's_per_fOhm_m2": 2.04, "over_the_bulk's": 0.757, "over_the_bare_film's": 0.707, "quanta_with_the_chemical_potential_shifted_by_eV": {"-0.2": 14.3, "-0.1": 13.5, "+0.1": 13.3, "+0.2": 13.8}, "conductivity_over_the_bulk's_if_all_states_had_one_lifetime": 0.597}, "[1-21]": {"in_quanta_of_2e2_over_h_per_nm_of_width": 13.9, "per_area_of_the_cross_section_per_fOhm_m2": 1.62, "the_bulk's_per_fOhm_m2": 2.02, "over_the_bulk's": 0.803, "over_the_bare_film's": 0.765, "quanta_with_the_chemical_potential_shifted_by_eV": {"-0.2": 14.8, "-0.1": 14.0, "+0.1": 13.8, "+0.2": 14.3}, "conductivity_over_the_bulk's_if_all_states_had_one_lifetime": 0.65}}, "density_of_states_at_the_chemical_potential_per_eV_and_atom_of_the_conductor": 0.981, "the_bulk's_density_of_states": 0.895, "mean_of_the_two_faces'_work_functions_eV": 5.44, "adsorption_energy_eV_per_atom": -0.62}, "RPBE": {"lengths_scaled_by": 1.0091, "ballistic_conductance_along": {"[10-1]": {"in_quanta_of_2e2_over_h_per_nm_of_width": 13.1, "per_area_of_the_cross_section_per_fOhm_m2": 1.51, "the_bulk's_per_fOhm_m2": 1.99, "over_the_bulk's": 0.759, "over_the_bare_film's": 0.713, "quanta_with_the_chemical_potential_shifted_by_eV": {"-0.2": 14.3, "-0.1": 13.5, "+0.1": 13.2, "+0.2": 13.4}, "conductivity_over_the_bulk's_if_all_states_had_one_lifetime": 0.596}, "[1-21]": {"in_quanta_of_2e2_over_h_per_nm_of_width": 13.8, "per_area_of_the_cross_section_per_fOhm_m2": 1.59, "the_bulk's_per_fOhm_m2": 1.98, "over_the_bulk's": 0.805, "over_the_bare_film's": 0.772, "quanta_with_the_chemical_potential_shifted_by_eV": {"-0.2": 14.7, "-0.1": 14.0, "+0.1": 13.7, "+0.2": 13.9}, "conductivity_over_the_bulk's_if_all_states_had_one_lifetime": 0.65}}, "density_of_states_at_the_chemical_potential_per_eV_and_atom_of_the_conductor": 1.06, "the_bulk's_density_of_states": 0.967, "mean_of_the_two_faces'_work_functions_eV": 5.25, "adsorption_energy_eV_per_atom": -0.36}, "PBEsol+SOC": {"lengths_scaled_by": 0.9951, "ballistic_conductance_along": {"[10-1]": {"in_quanta_of_2e2_over_h_per_nm_of_width": 12.2, "per_area_of_the_cross_section_per_fOhm_m2": 1.42, "the_bulk's_per_fOhm_m2": 1.94, "over_the_bulk's": 0.733, "over_the_bare_film's": 0.705, "quanta_with_the_chemical_potential_shifted_by_eV": {"-0.2": 12.8, "-0.1": 12.7, "+0.1": 11.9, "+0.2": 11.7}, "conductivity_over_the_bulk's_if_all_states_had_one_lifetime": 0.501}, "[1-21]": {"in_quanta_of_2e2_over_h_per_nm_of_width": 13.3, "per_area_of_the_cross_section_per_fOhm_m2": 1.55, "the_bulk's_per_fOhm_m2": 1.92, "over_the_bulk's": 0.806, "over_the_bare_film's": 0.785, "quanta_with_the_chemical_potential_shifted_by_eV": {"-0.2": 13.7, "-0.1": 13.6, "+0.1": 12.8, "+0.2": 12.5}, "conductivity_over_the_bulk's_if_all_states_had_one_lifetime": 0.566}}, "density_of_states_at_the_chemical_potential_per_eV_and_atom_of_the_conductor": 1.1, "the_bulk's_density_of_states": 0.91}}, "agreement_on_the_conductance_per_area": {"[10-1]": {"range_across_methods_as_percent_of_their_mean": 8, "it_is": "below the bulk's in every method"}, "[1-21]": {"range_across_methods_as_percent_of_their_mean": 5, "it_is": "below the bulk's in every method"}}, "inside_the_film": {"about": "In r²SCAN. The shares of the conductance along [10-1] weigh each state by its projections on the atoms' spheres, which favour d orbitals.", "layers": 3, "spacings_of_the_top_layers_in_the_bulk_and_here_A": [[2.224, 2.179], [2.224, 2.174]], "the_cover": {"atoms_per_nm2": 7.8, "height_over_the_conductor's_highest_atom_A": 1.59, "bonds_within_1.25_times_its_shortest_A": {"Ir": [1.59]}, "percent_of_the_conductance": 0.1}, "percent_of_the_conductance_by_layer_from_the_top": [["Ir2", 32.0], ["Ir2", 31.4], ["Ir2", 36.6]]}, "structure_in_r²SCAN": {"repeat_A": [[4.086, 2.3591, 0.0], [-1.362, 2.3591, 0.0]], "currents'_directions": {"[10-1]": [1.0, 0.0, 0.0], "[1-21]": [0.0, -1.0, 0.0]}, "atoms_A": [["Ir", 2.653, 1.461, 7.465], ["Ir", 1.304, 0.682, 9.646], ["Ir", -0.069, -0.11, 11.768], ["Ir", 4.043, 3.837, 7.447], ["Ir", 2.666, 3.042, 9.615], ["Ir", 1.304, 2.255, 11.852], ["H", 1.298, 2.252, 13.443]]}, "run_times": ["r²SCAN relaxation of a bulk crystal, in VASP, 2 runs (1 atoms): 13 to 29 s each on 16 vCPUs (AMD EPYC).", "r²SCAN bands of a bulk crystal, in VASP (1 atoms): 200 s on 16 vCPUs (AMD EPYC).", "PBEsol relaxation of a bulk crystal, in VASP, 2 runs (1 atoms): 6 to 26 s each on 16 vCPUs (AMD EPYC).", "PBEsol bands of a bulk crystal, in VASP (1 atoms): 95 s on 16 vCPUs (AMD EPYC).", "RPBE relaxation of a bulk crystal, in VASP, 2 runs (1 atoms): 7 to 15 s each on 16 vCPUs (AMD EPYC).", "RPBE bands of a bulk crystal, in VASP (1 atoms): 379 s on 16 vCPUs (AMD EPYC).", "PBEsol bands with spin–orbit coupling of a bulk crystal, in VASP (1 atoms): 740 s on 16 vCPUs (AMD EPYC).", "PBEsol relaxation of a film, in VASP, 10 runs (3 to 7 atoms): 29 to 743 s each on 16 vCPUs (AMD EPYC).", "r²SCAN relaxation of a film, in VASP, 3 runs (3 to 7 atoms): 61 to 344 s each on 16 vCPUs (AMD EPYC, Intel Xeon).", "r²SCAN single point of a film, in VASP, 7 runs (3 to 7 atoms): 61 to 360 s each on 16 vCPUs (AMD EPYC, Intel Xeon).", "r²SCAN bands of a film, in VASP, 2 runs (3 to 7 atoms): 669 to 2,886 s each on 16 vCPUs (AMD EPYC, Intel Xeon).", "r²SCAN single point of a bulk crystal, in VASP (1 atoms): 42 s on 16 vCPUs (AMD EPYC).", "PBEsol bands of a film, in VASP, 2 runs (3 to 7 atoms): 280 to 1,378 s each on 16 vCPUs (AMD EPYC).", "PBEsol single point of a bulk crystal, in VASP (1 atoms): 28 s on 16 vCPUs (Intel Xeon).", "RPBE bands of a film, in VASP, 2 runs (3 to 7 atoms): 329 to 1,337 s each on 16 vCPUs (AMD EPYC, Intel Xeon).", "RPBE single point of a bulk crystal, in VASP (1 atoms): 20 s on 16 vCPUs (Intel Xeon).", "PBEsol bands with spin–orbit coupling of a film, in VASP, 2 runs (3 to 7 atoms): 910 to 6,108 s each on 16 vCPUs (AMD EPYC, Intel Xeon).", "r²SCAN relaxation of a molecule, in VASP, 2 runs (2 atoms): 26 to 31 s each on 16 vCPUs (AMD EPYC).", "r²SCAN single point of a molecule, in VASP (2 atoms): 12 s on 16 vCPUs (AMD EPYC).", "PBEsol single point of a film, in VASP (3 atoms): 22 s on 16 vCPUs (AMD EPYC).", "PBEsol relaxation of a molecule, in VASP, 2 runs (2 atoms): 6 to 11 s each on 16 vCPUs (AMD EPYC, Intel Xeon).", "PBEsol single point of a molecule, in VASP (2 atoms): 7 s on 16 vCPUs (AMD EPYC).", "RPBE single point of a film, in VASP (3 atoms): 38 s on 16 vCPUs (Intel Xeon).", "RPBE relaxation of a molecule, in VASP, 2 runs (2 atoms): 6 to 25 s each on 16 vCPUs (AMD EPYC).", "RPBE single point of a molecule, in VASP (2 atoms): 8 s on 16 vCPUs (AMD EPYC)."]}